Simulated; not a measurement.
{"formula": "RhAu5Zn8", "space_group": "I-4", "property": "electric field gradients and quadrupole couplings", "method": {"name": "r²SCAN", "program": "dft", "known_error": "These runs use's own PAW data, which differ from the ground state's."}, "notes": ["The gradients are for atoms at rest. Vzz is the tensor's principal value of largest size. A coupling is the size of eQVzz/h, for the isotope's tabulated quadrupole moment Q (Stone, IAEA, INDC(NDS)-0833, 2021). A site's number counts its element's sites in the structure's order.", "Spin–orbit coupling is left out, which can move the gradients at and beside Au. In our tests it moved some heavy elements' by next to nothing, and Bi's in Bi₂Se₃ by over half."], "caution": "Some of these results are doubtful; see the notes after them.", "values": {"sites": {"Rh": {"Vzz_1e21_V_per_m2": 0.77, "asymmetry": 0.0}, "Au1": {"Vzz_1e21_V_per_m2": -2.79, "asymmetry": 0.0, "Vzz_axis": "along c", "isotope": "197Au", "quadrupole_coupling_size_MHz": 37.0, "highest_NQR_line_MHz": 18.5}, "Au2": {"Vzz_1e21_V_per_m2": 3.05, "asymmetry": 0.25, "Vzz_axis": "at right angles to c", "isotope": "197Au", "quadrupole_coupling_size_MHz": 40.3, "highest_NQR_line_MHz": 20.4}, "Zn1": {"Vzz_1e21_V_per_m2": -2.95, "asymmetry": 0.34, "isotope": "67Zn", "quadrupole_coupling_size_MHz": 8.7, "highest_NQR_line_MHz": 2.55}, "Zn2": {"Vzz_1e21_V_per_m2": 1.68, "asymmetry": 0.76, "isotope": "67Zn", "quadrupole_coupling_size_MHz": 4.96, "highest_NQR_line_MHz": 1.37}}}, "structure": {"cell": {"a": 7.727, "c": 7.534}, "sites": [["Rh", "2a", 0, 0, 0], ["Au", "2c", 0, 0.5, 0.25], ["Au", "8g", 0.1149, 0.2669, 0.6264], ["Zn", "8g", 0.0709, 0.161, 0.2929], ["Zn", "8g", 0.0905, 0.3162, 0.9701]], "relaxed_in": "r²SCAN", "starting_structure": "a calculated one from the Alexandria database"}, "ground_state": {"method": "r²SCAN", "program": "dft", "energy_above_hull_meV_per_atom": 104, "magnetic_order": "none"}, "notes_on_the_results": {"notes": ["At Au1, a coarser mesh of k-points changes the gradient by 12%.", "At Au2, a coarser mesh of k-points changes the gradient by 10%.", "By Löwdin's projections in the DFT code, Au1's d orbitals hold 9.79 electrons, and dxy + dx²−y² − (dxz + dyz)/2 − dz² is +0.01, with z along the axis of Vzz; Au2's d orbitals hold 9.79 electrons, and dxy + dx²−y² − (dxz + dyz)/2 − dz² is −0.01, with z along the axis of Vzz. These counts move charge from anions to cations, so they compare only between sites with like neighbours, and to about 0.03 electron. A positive imbalance makes Vzz more positive, but uneven p orbitals, which aren't counted, often outweigh it.", "The gradient at Au1 and Au2 is less sure than the known error says. Those of linear gold(I) were 11 to 38% too small, and those of square-planar gold(III) up to 1.9 mm/s off, most of all where the measured one is near zero.", "At Rh, Zn1 and Zn2, a coarser mesh of k-points may change the gradient by up to a quarter, or by 0.04 × 10²¹ V/m² where it is small."]}, "run_times": {"this_property": ["r²SCAN single point with electric field gradients (14 atoms, 864 k-points): 3.5 min on 4 vCPUs (Intel Xeon).", "r²SCAN single point with electric field gradients on a coarser k-mesh as a check (14 atoms, 500 k-points): 56 s on 4 vCPUs (Intel Xeon).", "r²SCAN single point (14 atoms, 500 k-points): 35 s on 16 vCPUs (Intel Xeon).", "Together these used 27 vCPU-minutes."]}}